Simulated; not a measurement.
{"formula": "SrY2S4", "space_group": "Pnma", "property": "phonon spectrum", "method": {"name": "harmonic phonons by finite displacements in r²SCAN", "program": "The DFT code for the forces and phonopy 4.13 for the interpolation, with our own scripts for the force constants and sums", "known_error": "In our tests of r²SCAN on insulators without moments, the highest optical frequency at Γ, without any longitudinal shift, was typically 1.3% from the measured one (91 crystals) and the entropy at 298 K 1.2% (62), with nine in ten within about 6 and 4%, but one soft polar mode was 30% too low."}, "notes": ["The force constants are from frozen waves at 8 distinct wavevectors, on a superlattice that is at least 7 Å across.", "The LO–TO splitting is from Born charges and ε∞ found by perturbation theory with r²SCAN.", "The optical frequencies at Γ are without the shift of the longitudinal modes.", "On a superlattice under 10 Å across the displacements may be off by 5% or more, since it has few of the long waves on which they rest.", "The sums over the modes are given whether or not the crystal survives to each temperature, and leave out anharmonicity and thermal expansion.", "An instability between the calculated wavevectors could be missed, as could a weak one to a uniform strain.", "The Debye temperature is that of a Debye spectrum with the same mean frequency, and can lie far from the usual one, which rests on the sound waves.", "The dispersion's lines are in the reciprocal axes of the conventional cell, and run from Γ up to the wave that doubles the primitive cell. A point with * is interpolated, which is least sure for the lowest branches, and can make a real mode imaginary. At ζ = 0 the longitudinal modes have their shift for that direction. On a superlattice under 10 Å across, a low mode with * can be off by half or more, as one was in our test of HfVGe.", "Wavevectors q are in the reciprocal axes of the conventional cell.", "The remaining notes are on the crystal's structure and ground state.", "The gap in r²SCAN is typically 20 to 30% too narrow, by our tests."], "structure": {"cell": {"a": 12.039, "b": 3.992, "c": 14.347}, "sites": [["Sr", "4c", 0.2419, 0.25, 0.162], ["Y", "4c", 0.0666, 0.25, 0.3894], ["Y", "4c", 0.0817, 0.25, 0.8994], ["S", "4c", 0.0866, 0.25, 0.578], ["S", "4c", 0.2933, 0.25, 0.8257], ["S", "4c", 0.3707, 0.25, 0.5275], ["S", "4c", 0.4763, 0.25, 0.2842]], "relaxed_in": "r²SCAN", "starting_structure": "a calculated one from the Materials Project"}, "values": {"has_imaginary_modes": false, "highest_frequency_cm-1": 364, "optical_frequencies_at_gamma_cm-1": [49, 49, 59, 61, 64, 67, 72, 75, 75, 80, 82, 85, 87, 87, 89, 90, 96, 96, 96, 98, 103, 106, 116, 122, 124, 129, 130, 138, 141, 144, 146, 151, 156, 158, 165, 172, 177, 196, 198, 200, 200, 201, 201, 204, 206, 209, 211, 213, 214, 214, 215, 218, 218, 220, 221, 225, 227, 233, 233, 237, 239, 240, 240, 241, 246, 250, 257, 260, 261, 266, 285, 288, 290, 293, 300, 308, 317, 331, 338, 343, 353], "highest_longitudinal_frequency_at_gamma_cm-1": 364, "frequencies_at_zone_boundary_cm-1": {"q = (0, 0, 1/2)": [30, 30, 37, 37, 63, 63, 67, 67, 68, 68, 74, 74, 78, 78, 82, 82, 82, 82, 93, 93, 94, 94, 97, 97, 113, 113, 115, 115, 130, 130, 142, 142, 152, 152, 159, 159, 162, 162, 172, 172, 197, 197, 201, 201, 205, 205, 205, 205, 210, 210, 214, 214, 217, 217, 218, 218, 224, 224, 226, 226, 229, 229, 239, 239, 240, 240, 248, 248, 257, 257, 263, 263, 285, 285, 295, 295, 302, 302, 314, 314, 338, 338, 359, 359], "q = (1/2, 0, 0)": [34, 34, 38, 38, 59, 59, 64, 64, 68, 68, 72, 72, 74, 74, 88, 88, 88, 88, 94, 94, 96, 96, 99, 99, 116, 116, 127, 127, 130, 130, 139, 139, 142, 142, 152, 152, 157, 157, 174, 174, 198, 198, 199, 199, 206, 206, 207, 207, 208, 208, 215, 215, 218, 218, 218, 218, 224, 224, 229, 229, 239, 239, 240, 240, 240, 240, 248, 248, 253, 253, 262, 262, 283, 283, 285, 285, 311, 311, 317, 317, 337, 337, 349, 349], "q = (1/2, 0, 1/2)": [46, 46, 49, 49, 53, 53, 53, 53, 73, 73, 81, 81, 82, 82, 82, 82, 88, 88, 94, 94, 95, 95, 98, 98, 103, 103, 110, 110, 134, 134, 136, 136, 149, 149, 152, 152, 170, 170, 172, 172, 198, 198, 199, 199, 207, 207, 208, 208, 208, 208, 215, 215, 215, 215, 218, 218, 227, 227, 228, 228, 237, 237, 240, 240, 240, 240, 248, 248, 257, 257, 260, 260, 284, 284, 285, 285, 310, 310, 313, 313, 345, 345, 347, 347], "q = (0, 1/2, 0)": [80, 80, 81, 81, 90, 90, 95, 95, 97, 97, 99, 99, 101, 101, 104, 104, 106, 106, 111, 111, 123, 123, 127, 127, 128, 128, 134, 134, 136, 136, 143, 143, 163, 163, 172, 172, 184, 184, 185, 185, 186, 186, 192, 192, 215, 215, 215, 215, 219, 219, 220, 220, 231, 231, 233, 233, 240, 240, 241, 241, 243, 243, 243, 243, 249, 249, 257, 257, 264, 264, 264, 264, 266, 266, 272, 272, 287, 287, 292, 292, 313, 313, 313, 313], "q = (0, 1/2, 1/2)": [80, 80, 81, 81, 90, 90, 93, 93, 98, 98, 99, 99, 102, 102, 104, 104, 107, 107, 112, 112, 120, 120, 121, 121, 129, 129, 133, 133, 137, 137, 147, 147, 164, 164, 169, 169, 184, 184, 185, 185, 187, 187, 192, 192, 215, 215, 216, 216, 219, 219, 222, 222, 233, 233, 235, 235, 235, 235, 241, 241, 241, 241, 243, 243, 254, 254, 256, 256, 260, 260, 264, 264, 268, 268, 269, 269, 288, 288, 292, 292, 313, 313, 313, 313], "q = (1/2, 1/2, 0)": [80, 80, 80, 80, 93, 93, 93, 93, 96, 96, 96, 96, 102, 102, 102, 102, 111, 111, 111, 111, 125, 125, 125, 125, 133, 133, 133, 133, 135, 135, 135, 135, 168, 168, 168, 168, 186, 186, 186, 186, 194, 194, 194, 194, 208, 208, 208, 208, 218, 218, 218, 218, 232, 232, 232, 232, 242, 242, 242, 242, 245, 245, 245, 245, 253, 253, 253, 253, 263, 263, 263, 263, 269, 269, 269, 269, 290, 290, 290, 290, 313, 313, 313, 313], "q = (1/2, 1/2, 1/2)": [80, 80, 80, 80, 91, 91, 91, 91, 99, 99, 99, 99, 103, 103, 103, 103, 110, 110, 110, 110, 119, 119, 119, 119, 134, 134, 134, 134, 139, 139, 139, 139, 167, 167, 167, 167, 186, 186, 186, 186, 195, 195, 195, 195, 207, 207, 207, 207, 220, 220, 220, 220, 234, 234, 234, 234, 238, 238, 238, 238, 246, 246, 246, 246, 253, 253, 253, 253, 264, 264, 264, 264, 267, 267, 267, 267, 291, 291, 291, 291, 313, 313, 313, 313]}, "dispersion_cm-1": {"(ζ, 0, 0)": {"ζ = 0": [0, 0, 0, 49, 52, 59, 61, 64, 67, 73, 75, 75, 80, 82, 85, 87, 87, 89, 90, 96, 96, 96, 98, 103, 116, 117, 122, 124, 130, 134, 138, 141, 146, 148, 151, 156, 158, 165, 171, 177, 196, 198, 200, 200, 201, 201, 204, 206, 209, 211, 213, 214, 214, 218, 218, 220, 221, 225, 227, 231, 233, 233, 239, 239, 240, 241, 246, 248, 250, 257, 261, 266, 285, 287, 290, 293, 300, 308, 316, 322, 337, 338, 343, 353], "ζ = 1/4*": [18, 20, 33, 47, 53, 56, 59, 65, 69, 69, 73, 74, 79, 84, 84, 85, 90, 91, 94, 95, 96, 97, 97, 98, 116, 117, 123, 123, 131, 131, 140, 142, 145, 147, 148, 155, 156, 163, 170, 176, 197, 198, 199, 200, 202, 205, 205, 206, 208, 210, 213, 214, 215, 218, 218, 221, 224, 225, 228, 230, 234, 236, 239, 240, 240, 241, 244, 250, 251, 256, 261, 264, 283, 286, 287, 289, 305, 311, 315, 320, 337, 338, 345, 352], "ζ = 1/2": [34, 34, 38, 38, 59, 59, 64, 64, 68, 68, 72, 72, 74, 74, 88, 88, 88, 88, 94, 94, 96, 96, 99, 99, 116, 116, 127, 127, 130, 130, 139, 139, 142, 142, 152, 152, 157, 157, 174, 174, 198, 198, 199, 199, 206, 206, 207, 207, 208, 208, 215, 215, 218, 218, 218, 218, 224, 224, 229, 229, 239, 239, 240, 240, 240, 240, 248, 248, 253, 253, 262, 262, 283, 283, 285, 285, 311, 311, 317, 317, 337, 337, 349, 349]}, "(0, ζ, 0)": {"ζ = 0": [0, 0, 0, 49, 49, 59, 61, 64, 67, 72, 75, 75, 80, 82, 85, 87, 87, 89, 90, 96, 96, 96, 98, 103, 107, 116, 122, 124, 129, 130, 138, 141, 144, 146, 151, 156, 158, 165, 171, 177, 196, 198, 200, 201, 201, 204, 206, 209, 211, 213, 214, 214, 215, 218, 218, 220, 221, 225, 227, 233, 233, 237, 238, 239, 239, 241, 246, 250, 257, 260, 261, 266, 285, 288, 290, 293, 300, 308, 317, 331, 332, 338, 343, 353], "ζ = 1/4*": [58, 63, 70, 71, 76, 77, 80, 83, 83, 89, 94, 95, 96, 100, 102, 104, 106, 108, 111, 112, 116, 119, 122, 123, 126, 129, 135, 138, 140, 144, 145, 146, 147, 149, 153, 157, 161, 163, 164, 168, 191, 196, 198, 199, 205, 209, 209, 209, 217, 219, 221, 223, 224, 224, 228, 229, 230, 233, 233, 236, 237, 238, 242, 244, 246, 248, 252, 254, 258, 262, 264, 268, 274, 276, 277, 277, 291, 292, 294, 312, 320, 320, 326, 327], "ζ = 1/2": [80, 80, 81, 81, 90, 90, 95, 95, 97, 97, 99, 99, 101, 101, 104, 104, 106, 106, 111, 111, 123, 123, 127, 127, 128, 128, 134, 134, 136, 136, 143, 143, 163, 163, 172, 172, 184, 184, 185, 185, 186, 186, 192, 192, 215, 215, 215, 215, 219, 219, 220, 220, 231, 231, 233, 233, 240, 240, 241, 241, 243, 243, 243, 243, 249, 249, 257, 257, 264, 264, 264, 264, 266, 266, 272, 272, 287, 287, 292, 292, 313, 313, 313, 313]}, "(0, 0, ζ)": {"ζ = 0": [0, 0, 0, 49, 49, 59, 61, 64, 67, 72, 75, 75, 80, 82, 85, 87, 87, 89, 90, 96, 96, 96, 98, 103, 107, 117, 122, 128, 129, 130, 138, 144, 144, 146, 151, 156, 158, 165, 171, 177, 196, 198, 200, 200, 201, 204, 206, 209, 211, 213, 214, 214, 215, 218, 218, 219, 221, 224, 225, 227, 233, 233, 237, 239, 239, 240, 241, 250, 257, 260, 261, 266, 285, 288, 290, 293, 300, 308, 313, 317, 331, 343, 353, 364], "ζ = 1/4*": [15, 19, 33, 42, 52, 55, 63, 67, 71, 72, 75, 76, 79, 81, 85, 85, 85, 89, 91, 92, 95, 96, 98, 98, 107, 116, 117, 120, 129, 132, 139, 148, 149, 151, 152, 154, 160, 165, 172, 175, 196, 197, 200, 201, 201, 204, 205, 209, 211, 211, 213, 214, 215, 218, 218, 218, 222, 224, 225, 227, 229, 231, 239, 239, 240, 241, 242, 250, 256, 259, 262, 265, 285, 286, 293, 294, 300, 306, 313, 316, 333, 342, 355, 363], "ζ = 1/2": [30, 30, 37, 37, 63, 63, 67, 67, 68, 68, 74, 74, 78, 78, 82, 82, 82, 82, 93, 93, 94, 94, 97, 97, 113, 113, 115, 115, 130, 130, 142, 142, 152, 152, 159, 159, 162, 162, 172, 172, 197, 197, 201, 201, 205, 205, 205, 205, 210, 210, 214, 214, 217, 217, 218, 218, 224, 224, 226, 226, 229, 229, 239, 239, 240, 240, 248, 248, 257, 257, 263, 263, 285, 285, 295, 295, 302, 302, 314, 314, 338, 338, 359, 359]}}, "density_of_states": {"bin_width_cm-1": 20, "percent_of_modes": [0, 0, 2, 6, 11, 9, 8, 6, 4, 5, 10, 11, 10, 6, 4, 4, 2, 1, 0]}, "mean_frequency_cm-1": 184, "mean_frequency_by_element_cm-1": {"Sr": 105, "Y": 148, "S": 222}, "debye_temperature_of_the_mean_frequency_K": 354, "widest_gap_cm-1": 0, "zero_point_energy_meV_per_atom": 34.3, "vibrational_free_energy_meV_per_atom": {"50 K": 34, "100 K": 31, "200 K": 14, "298 K": -14, "600 K": -141, "1000 K": -369}, "vibrational_entropy_J_per_K_mol_atoms": {"50 K": 2.8, "100 K": 9.8, "200 K": 22.5, "298 K": 31.4, "600 K": 48.1, "1000 K": 60.7}, "isochoric_heat_capacity_J_per_K_mol_atoms": {"50 K": 6.1, "100 K": 14.5, "200 K": 21.2, "298 K": 23.1, "600 K": 24.5, "1000 K": 24.8}, "isochoric_specific_heat_at_298_K_J_per_g_K": 0.412, "mean_on_site_force_constant_N_per_m": {"Sr": 64, "Y": 138, "S": 101}, "rms_displacement_along_one_axis_at_298_K_Å": {"Sr": 0.101, "Y": 0.086, "S": 0.092}, "rms_displacement_along_one_axis_at_0_K_Å": {"Sr": 0.045, "Y": 0.04, "S": 0.052}, "rms_displacement_by_axis_at_298_K_Å": {"Sr": {"a": 0.111, "b": 0.09, "c": 0.101}, "Y": {"a": 0.092, "b": 0.08, "c": 0.085}, "S": {"a": 0.098, "b": 0.086, "c": 0.092}}}, "ground_state": {"method": "r²SCAN", "program": "dft", "energy_above_hull_meV_per_atom": 0, "magnetic_order": "none"}, "notes_on_the_results": {"notes": ["The zone's boundary is listed only where a wave doubles the cell. The softest mode there has 46% of its kinetic energy on Y, 31% on S and 23% on Sr, and moves the atoms mostly along a.", "The spectrum has no gap wider than 6 cm⁻¹."]}, "run_times": {"this_property": ["r²SCAN single point, 115 runs: from 18 s (28 atoms, 48 k-points) to 1.9 min (56 atoms, 24 k-points) on 16 vCPUs, summing to 99 min.", "r²SCAN DFPT permittivity and Born charges with their ground state (28 atoms, 24 k-points, further k-points of its own for the field's response): 78 s on 16 vCPUs (AMD EPYC).", "phonopy, phonon spectrum and thermal properties from given force constants (28 atoms): 4 s on 4 vCPUs (AMD EPYC).", "phonopy, phonon density of states from given force constants (28 atoms): 2 s on 4 vCPUs (AMD EPYC).", "phonopy, phonon dispersion from given force constants (28 atoms): 1 s on 4 vCPUs (AMD EPYC).", "Together these used 27 vCPU-hours."]}}